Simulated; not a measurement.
{"formula": "Sc2In4O9", "space_group": "P-3c1", "property": "spin–orbit splittings at the band edges", "method": {"name": "r²SCAN with spin–orbit coupling", "program": "dft", "known_error": "In our tests on 11 semiconductors with no atom heavier than tellurium, r²SCAN's split-off energies were typically 5% under the measured ones (in Carrier and Wei, arXiv:cond-mat/0403409), while its gaps are usually too narrow, and its spin splittings have had only one test against measurement (Sakano et al., arXiv:1205.3005)."}, "notes": ["The bands, and so the gap, were made self-consistent with spin–orbit coupling, with no atom moved.", "The crystal has an inversion, which with time reversal keeps every level twofold, so no band's spins are split.", "The remaining notes are on the crystal's structure and ground state.", "The gap in r²SCAN is typically 20 to 30% too narrow, by our tests."], "structure": {"cell": {"a": 5.441, "c": 14.524}, "sites": [["Sc", "4c", 0, 0, 0.1448], ["In", "4d", "1/3", "2/3", 0.0233], ["In", "4d", "1/3", "2/3", 0.3096], ["O", "6f", 0.2903, 0, 0.25], ["O", "12g", 0.0359, 0.3604, 0.9161]], "relaxed_in": "r²SCAN", "starting_structure": "a calculated one from the Alexandria database"}, "values": {"r²SCAN_gap_without_the_coupling_eV": 3.06, "r²SCAN_gap_with_the_coupling_eV": 3.06, "valence_top_at": "K", "conduction_bottom_at": "Γ", "valence_spin_splitting_meV": 0, "valence_spin_splitting_coefficient_α_eV_Å": 0, "conduction_spin_splitting_meV": 0, "conduction_spin_splitting_coefficient_α_eV_Å": 0}, "ground_state": {"method": "r²SCAN", "program": "dft", "energy_above_hull_meV_per_atom": 41, "magnetic_order": "none"}, "notes_on_the_results": {"notes": ["Without the coupling, neither edge is a threefold level that lies clear of the other bands, so no split-off energy is given."]}, "run_times": {"this_property": ["r²SCAN+SOC single point with band energies (30 atoms, 36 k-points, with a search for the band edges over many further k-points): 22 s on 16 vCPUs (AMD EPYC)."]}}